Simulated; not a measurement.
{"material": "amorphous Si₃₉Al₃₃Sr₂₈ oxide", "family": "silicate glasses and oxynitrides", "design": {"base": "Si", "second": "Sr", "second_percent": 28, "third": "Al", "third_percent": 33, "fourth": null, "fourth_percent": 0, "nitrogen": 0}, "nominal_atomic_percent": {"Al": 12.92, "O": 60.86, "Si": 15.26, "Sr": 10.96}, "method": "One cell of this glass, which learned potentials quenched from the melt and DFT then relaxed. One cell's values scatter about the glass's. Springs kept the hot anions from pairing. So fast a quench leaves more disorder than a real glass has, and the composition may really crystallise or unmix. VASP then calculated the cells in r²SCAN+rVV10 at one k-point, without spin. A cell counts as relaxed if no force is over 0.15 eV/Å. A learned potential proposes how the ions follow a strain or a field, and directions in which it slides are pinned. That can leave one cell's modulus a fifth too high. The moduli are Voigt's averages, an upper bound. Neighbours are counted within 1.32 times the cation's usual distance to its three nearest anions, and their means are over the cations. The mean bond length averages each kind of bond's median. The formation energy is from the elements' crystals and molecules, whose runs had their own cutoff and k-meshes, with no correction. The electrons' responses are plain r²SCAN's. The spectrum is of independent electrons on a finer mesh, with the empty bands raised by HSE06's shift. Tauc's line is fitted where α is 30,000 to 200,000 per cm, and no gap is given where it ends well below the cells' lowest transitions. The index is at 633 nm, from ε∞ in a finite field, with that spectrum's dispersion.", "check_against_measurements": {"summary": "Against measurements on dense films and bulk glasses of oxides and oxynitrides, this method's mean error, and its root-mean-square error in a change, were: density 1% low and 5% (45 cases); Young's modulus 18% low and 21% (29 cases); index 1% high and 3% (34 cases); dielectric constant κ 3% low and 37% (76 cases); Tauc gap 13% low and 23% (31 cases, and 1 with no value). Over amorphous materials of all sorts, they were 1% high and 2% for 50 bond lengths, and 1% high and 13% for 53 coordination numbers. No formation energy or thermal conductivity was compared.", "properties": {"density": {"bar": "met", "least_change_taken_as_resolved": "12%"}, "Young's modulus": {"bar": "missed, with an error in a change of 21% (23% among films), against a bar of 11% and 64% for predicting no change", "least_change_taken_as_resolved": "26%"}, "refractive index": {"bar": "missed, with an error in a change of 4.1% among films, against a bar of 3.5% and 19% for predicting no change", "least_change_taken_as_resolved": "7%"}, "dielectric constant κ": {"bar": "missed, with an error in a change of 37% (45% among films), against a bar of 15% and 90% for predicting no change", "least_change_taken_as_resolved": "45%"}, "Tauc gap": {"bar": "missed, with an error in a change of 23%, against a bar of 9% and 39% for predicting no change", "least_change_taken_as_resolved": "26%"}, "mean bond length": {"bar": "missed, with an error in a change of 2.7% among films, against a bar of 2% and 22% for predicting no change", "least_change_taken_as_resolved": "4%"}, "mean coordination number": {"bar": "missed, with an error in a change of 13% (15% among films), against a bar of 10% and 69% for predicting no change", "least_change_taken_as_resolved": "17%"}}}, "atoms_in_the_cell": {"Al": 12, "O": 59, "Si": 15, "Sr": 11}, "density_g_per_cm3": 3.177, "youngs_modulus_gpa": 67.908, "mean_coordination": 4.974, "mean_bond_length_angstrom": 2.086, "formation_energy_ev_per_atom": -3.195, "static_dielectric_constant": 8.652, "refractive_index": 1.598, "tauc_gap_ev": 6.1, "bulk_modulus_gpa": 56.789, "shear_modulus_gpa": 26.104, "electronic_dielectric_constant": 2.515, "hse06_gap_between_levels_at_gamma_ev": 5.548, "failures": [], "structure_from_the_learned_potential": {"cubic_cell_side_angstrom": 11.186, "positions_angstrom": {"Al": [[0.156, 11.112, 0.075], [6.195, 2.978, 6.236], [11.023, 8.041, 0.94], [9.527, 8.271, 6.406], [8.498, 2.474, 4.929], [2.097, 9.704, 1.937], [3.499, 1.011, 6.192], [0.278, 1.44, 6.832], [5.124, 5.528, 6.873], [6.248, 5.049, 4.189], [7.06, 0.876, 2.595], [2.154, 9.035, 9.132]], "O": [[3.726, 9.924, 2.486], [10.651, 7.682, 2.592], [6.862, 2.249, 1.521], [7.297, 4.643, 0.762], [4.912, 1.949, 5.782], [3.669, 6.044, 7.694], [7.149, 3.748, 4.907], [1.634, 11.013, 0.953], [10.553, 2.315, 8.075], [10.691, 7.274, 10.648], [1.164, 6.282, 6.93], [1.037, 3.067, 1.572], [5.997, 4.15, 7.516], [3.378, 11.185, 4.702], [9.582, 6.622, 6.979], [4.808, 5.121, 5.203], [2.112, 3.939, 10.445], [1.982, 5.536, 1.335], [11.184, 10.952, 7.214], [4.105, 7.107, 0.906], [1.931, 1.647, 6.446], [3.543, 9.897, 9.625], [4.835, 3.539, 0.332], [5.597, 4.421, 2.696], [9.63, 9.03, 8.015], [6.907, 6.693, 4.181], [8.729, 5.667, 10.107], [7.825, 10.838, 1.485], [7.721, 2.04, 6.556], [5.486, 8.768, 4.898], [7.885, 8.651, 5.906], [2.398, 8.519, 7.385], [0.604, 9.887, 9.581], [4.215, 11.028, 7.304], [10.503, 1.987, 5.407], [2.099, 7.242, 9.426], [1.668, 8.181, 1.118], [9.623, 9.973, 3.278], [6.275, 6.062, 9.818], [5.697, 0.107, 3.31], [1.058, 9.686, 3.39], [6.204, 6.935, 6.795], [8.947, 2.49, 10.148], [10.247, 0.771, 1.49], [4.838, 0.976, 9.715], [10.889, 4.778, 0.177], [1.106, 3.659, 4.321], [10.822, 5.241, 8.771], [9.617, 0.098, 9.388], [10.583, 4.417, 6.286], [9.571, 3.645, 3.93], [7.447, 7.389, 0.6], [0.335, 1.434, 10.378], [10.282, 9.68, 0.709], [3.464, 1.483, 2.537], [10.727, 8.505, 5.193], [2.914, 7.032, 3.27], [8.118, 1.161, 3.888], [6.183, 10.145, 8.791]], "Si": [[4.081, 0.188, 3.236], [9.402, 10.61, 1.813], [10.342, 5.796, 10.219], [10.2, 1.707, 9.504], [10.814, 8.889, 3.652], [10.879, 5.704, 7.206], [2.727, 6.954, 1.685], [1.258, 4.263, 0.543], [2.347, 6.944, 7.841], [10.856, 3.559, 4.92], [6.599, 7.732, 5.419], [7.34, 6.009, 11.011], [4.67, 10.803, 8.859], [10.569, 10.24, 8.49], [6.05, 3.69, 1.318]], "Sr": [[8.403, 3.975, 8.148], [6.477, 10.976, 5.827], [3.153, 4.393, 3.524], [2.995, 8.747, 5.021], [3.052, 1.78, 11.174], [7.117, 0.794, 10.321], [5.822, 8.234, 2.233], [9.484, 3.168, 1.445], [1.061, 1.334, 3.265], [3.975, 5.472, 10.23], [7.278, 8.053, 8.781]]}}, "structure_relaxed_by_dft": {"cubic_cell_side_angstrom": 11.152, "positions_angstrom": {"Al": [[0.138, 11.069, 0.077], [6.164, 2.98, 6.199], [11.01, 7.996, 0.929], [9.492, 8.216, 6.406], [8.512, 2.478, 4.946], [2.104, 9.652, 1.935], [3.482, 1.035, 6.184], [0.267, 1.467, 6.842], [5.062, 5.525, 6.812], [6.268, 5.053, 4.176], [7.044, 0.871, 2.613], [2.155, 9.055, 9.148]], "O": [[3.727, 9.938, 2.472], [10.63, 7.599, 2.572], [6.842, 2.211, 1.497], [7.283, 4.596, 0.712], [4.877, 1.97, 5.713], [3.611, 6.053, 7.622], [7.177, 3.773, 4.925], [1.609, 10.97, 0.972], [10.473, 2.338, 8.056], [10.706, 7.246, 10.589], [1.094, 6.382, 6.942], [1.03, 3.028, 1.561], [5.906, 4.142, 7.477], [3.303, 0.034, 4.688], [9.477, 6.563, 6.989], [4.797, 5.104, 5.139], [2.092, 3.902, 10.389], [1.98, 5.491, 1.342], [11.113, 10.938, 7.191], [4.113, 7.032, 0.816], [1.937, 1.671, 6.548], [3.516, 9.971, 9.634], [4.779, 3.529, 0.368], [5.661, 4.394, 2.688], [9.621, 8.97, 8.012], [6.904, 6.7, 4.162], [8.718, 5.671, 10.075], [7.771, 10.758, 1.52], [7.673, 2.032, 6.55], [5.477, 8.784, 4.861], [7.858, 8.638, 5.92], [2.394, 8.57, 7.395], [0.591, 9.886, 9.579], [4.239, 11.016, 7.27], [10.465, 1.997, 5.407], [2.124, 7.26, 9.424], [1.686, 8.143, 1.091], [9.594, 9.892, 3.285], [6.276, 5.976, 9.724], [5.669, 0.167, 3.359], [1.062, 9.604, 3.383], [6.14, 6.933, 6.758], [8.885, 2.493, 10.146], [10.185, 0.745, 1.49], [4.889, 1.03, 9.665], [10.853, 4.751, 0.18], [1.168, 3.578, 4.3], [10.793, 5.19, 8.74], [9.557, 0.1, 9.364], [10.612, 4.428, 6.228], [9.58, 3.645, 3.897], [7.382, 7.364, 0.562], [0.304, 1.435, 10.356], [10.234, 9.622, 0.71], [3.453, 1.534, 2.535], [10.691, 8.408, 5.188], [2.992, 7.059, 3.21], [8.126, 1.176, 3.882], [6.166, 10.097, 8.789]], "Si": [[4.059, 0.232, 3.245], [9.356, 10.539, 1.826], [10.328, 5.77, 10.18], [10.134, 1.718, 9.483], [10.787, 8.8, 3.647], [10.819, 5.69, 7.189], [2.751, 6.908, 1.636], [1.253, 4.226, 0.535], [2.32, 6.987, 7.828], [10.869, 3.552, 4.88], [6.574, 7.736, 5.397], [7.311, 5.973, 10.949], [4.68, 10.808, 8.832], [10.523, 10.214, 8.474], [6.045, 3.656, 1.298]], "Sr": [[8.267, 4.003, 8.192], [6.491, 10.956, 5.84], [3.225, 4.215, 3.413], [2.999, 8.732, 5.012], [3.04, 1.743, 11.104], [7.128, 0.732, 10.348], [5.758, 8.172, 2.217], [9.446, 3.165, 1.449], [1.02, 1.285, 3.222], [3.967, 5.396, 10.127], [7.269, 8.012, 8.743]]}}, "run_times": ["melt and quench on the learned potential PET-MAD-S 1.6 (with VASP's single points, to correct its pressure), 6 runs (95 to 102 atoms): 6,938 to 9,009 s each on 4 vCPUs (AMD EPYC).", "r²SCAN+rVV10 relaxation in VASP, 6 runs (95 to 102 atoms): 384 to 1,724 s each on 16 vCPUs (AMD EPYC, Intel Xeon).", "r²SCAN response to a field in VASP, 4 runs (95 to 102 atoms): 631 to 1,590 s each on 16 vCPUs (AMD EPYC, Intel Xeon).", "r²SCAN response to a field in VASP (again, by damped steps, as the Born charges had missed their sum rule) (97 atoms): 2,276 s on 16 vCPUs (AMD EPYC).", "r²SCAN+rVV10 force constants in VASP, 4 runs (95 to 102 atoms): 432 to 1,321 s each on 16 vCPUs (AMD EPYC, Intel Xeon).", "r²SCAN+rVV10 elastic constants in VASP, 6 runs (95 to 102 atoms): 811 to 1,692 s each on 16 vCPUs (AMD EPYC, Intel Xeon).", "HSE06 levels in VASP, 4 runs (95 to 102 atoms): 165 to 212 s each on 16 vCPUs (AMD EPYC, Intel Xeon).", "r²SCAN optical spectrum in VASP, 4 runs (95 to 102 atoms): 451 to 881 s each on 16 vCPUs (AMD EPYC, Intel Xeon)."]}